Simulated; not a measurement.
{"formula": "LaAuS2", "space_group": "C2/m", "property": "refractive index and optical absorption", "method": {"name": "r²SCAN+rVV10 by independent particles, moved to HSE06's gap, without excitons, local fields, phonons or spin–orbit coupling", "program": "dft", "known_error": "In our tests on 54 crystals with direct gaps over 1.2 eV, it missed the refractive index measured below the gap by 3% on average, while Abbe numbers were about a quarter too high, and absorption near the edge was often only half the measured."}, "notes": ["If p, d or f levels of Au form a band edge, spin–orbit coupling mixes them, which can brighten a weak or forbidden transition, though not one that parity forbids, and can shrink the spread between polarisations. r²SCAN+rVV10 misplaces the f levels of La, so the transitions from or to them are unreliable.", "The onsets share the error of HSE06's gap. In our tests on 150 semiconductors to which it gave 1 to 4 eV, HSE06 missed the measured gap by 0.3 eV on average, and was up to about 1 eV too narrow in ionic ones.", "Coordinates of k are in the reciprocal axes of the conventional cell.", "The remaining notes are on the crystal's structure and ground state.", "The gap in r²SCAN+rVV10 is typically 20 to 30% too narrow, by our tests."], "caution": "The crystal's structure or ground state is in some doubt; see the notes after the results.", "values": {"refractive_index_at_long_wavelengths": 2.45, "electronic_permittivity": 6.01, "refractive_index_at_589_nm": 2.62, "refractive_index_at_589_nm_by_polarisation": {"along b": 2.46, "at 33° from a": 2.52, "at 54° from c": 2.88}, "birefringence_at_long_wavelengths": 0.35, "birefringence_at_589_nm": 0.425, "abbe_number": null, "onset_of_direct_absorption_at_1_per_μm_eV": 2.89, "onset_above_band_gap_eV": 0.6, "onset_of_direct_absorption_at_10_per_μm_eV": 3.2, "direct_absorption_at_589_nm_per_μm": 0, "efficiency_of_an_ideal_solar_cell_0.5_μm_thick_by_direct_absorption_percent": 5.8}, "structure": {"cell": {"a": 7.478, "b": 4.568, "c": 6.902, "beta": 111.32}, "sites": [["La", "2a", 0, 0, 0], ["Au", "2c", 0, 0, 0.5], ["S", "4i", 0.2761, 0, 0.7888]], "relaxed_in": "r²SCAN+rVV10", "starting_structure": "a calculated one from the Alexandria database"}, "ground_state": {"method": "r²SCAN+rVV10", "program": "dft", "energy_above_hull_meV_per_atom": 141, "magnetic_order": "none"}, "notes_on_the_results": {"notes": ["Every transition is moved up by 0.66 eV, which makes the least direct gap 2.32 eV, as in HSE06. The band gap in HSE06 is 2.29 eV, and without phonons nothing is absorbed between the two.", "The transition across r²SCAN+rVV10's least direct gap, at the zone-boundary point k = (1, 0, 0), is forbidden or nearly so: its Kane energy 2|p|²/m is under 0.01 eV. The first transition at that point whose mean Kane energy is 1 eV or more lies 1.62 eV higher.", "Direct absorption that is under 1 per μm, but can still matter in a thick piece, begins at the least direct gap of 2.32 eV.", "Some polarisation reaches 1 per μm at 2.87 eV, and at 3.09 eV all of them do, a spread of 0.22 eV. The first polarisation lies nearly perpendicular to the ab plane and the last along a, 82° apart.", "Up to 9 eV, the mean ε₂, smoothed by 0.1 eV, has peaks of 9.1 at 6.0 eV and 7.9 at 7.3 eV.", "The mean index rises by 0.1694 from 656 to 486 nm, for an Abbe number of 9.6, which doesn't count, since the crystal absorbs at or near those wavelengths.", "Sunlight (AM1.5G) offers 9.1 mA/cm² above the band gap of 2.29 eV, of which a film 500 nm thick on a mirror, with no reflection at its front, absorbs 3.2. With only the radiative loss of a perfect absorber with that gap, a film's efficiency would be 5.8%.", "Spin–orbit coupling, which is left out, narrows the band gap by 0.06 eV, but hardly changes the least direct one.", "The remaining notes are on the crystal's structure and ground state.", "Another structure of this formula, one from Alexandria in space group Pnnm, lies 83 meV per atom below the crystal."]}, "run_times": {"this_property": ["HSE06 single point with band energies (4 atoms, 90 k-points, bands at 5 k-points): 14 s on 16 vCPUs (Intel Xeon).", "r²SCAN+rVV10 single point with independent-particle optics (4 atoms, 144 k-points, 54 bands, k·p interpolation between the k-points): 32 s on 4 vCPUs (Intel Xeon).", "r²SCAN+rVV10 single point with independent-particle optics (4 atoms, 144 k-points, 1 k-point for the optics, 21 empty bands): 15 s on 4 vCPUs (Intel Xeon).", "Together these used 6.9 vCPU-minutes."]}}